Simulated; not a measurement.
{"formula": "NaH2PO4·H2O", "space_group": "Pna2_1", "property": "a calculation that gave no result", "of": {"calculation": "a switching path"}, "method": {"name": "a switching path, for the crystal as relaxed in r²SCAN", "program": "The DFT code for the ground state"}, "notes": ["The remaining notes are on the crystal's structure and ground state.", "The gap in r²SCAN is typically 20 to 30% too narrow, by our tests."], "caution": "The crystal's structure or ground state is in some doubt; see the notes after the results.", "structure": {"cell": {"a": 7.567, "b": 7.823, "c": 7.344}, "sites": [["Na", "4a", 0.0015, 0.0154, 0], ["H", "4a", 0.0521, 0.3913, 0.0197], ["H", "4a", 0.1929, 0.7323, 0.7712], ["H", "4a", 0.2128, 0.6607, 0.1347], ["H", "4a", 0.2226, 0.4086, 0.2571], ["P", "4a", 0.1251, 0.3765, 0.7354], ["O", "4a", 0.0425, 0.5462, 0.1546], ["O", "4a", 0.076, 0.2984, 0.9281], ["O", "4a", 0.1657, 0.2119, 0.6195], ["O", "4a", 0.163, 0.8534, 0.7687], ["O", "4a", 0.2202, 0.9953, 0.2471]], "relaxed_in": "r²SCAN", "starting_structure": "a calculated one from the Materials Project"}, "ground_state": {"method": "r²SCAN", "program": "dft", "energy_above_hull_meV_per_atom": 1, "magnetic_order": "none"}, "notes_on_the_results": {"notes": ["The polarisation would be the change from a reference, a non-polar structure halfway to the reversed crystal, and each near one that DFT was given couldn't be relaxed, or changed too far as it relaxed. The search went on to far references, which take a large shear, or a shift of over 1.2 Å for some atom or 0.56 Å as a root mean square. Their paths' values are printed only for comparison, since a real crystal may well not switch by so long a route. A far one, in space group P2_1/c, lies 25.5 meV per atom above the crystal. Its unrelaxed path's barrier is 681 meV per atom, and it carries 68.5 μC/cm². Of six far references that were found, DFT was given only the one that a learned potential, PET-OMat, chose after relaxing each itself. No value here is the potential's.", "The remaining notes are on the crystal's structure and ground state.", "Learned potentials relaxed some other structures of this formula and put them higher, and DFT didn't calculate them, so one may still be lower."]}, "run_times": {"this_calculation": ["r²SCAN relaxation, 5 runs (44 atoms): from 10 s (24 k-points, 7 steps) to 37 s (3×3×3 k-mesh, 22 steps) on 16 vCPUs (AMD EPYC), summing to 98 s.", "The learned potential PET-OMat, screening of polarisation-switching paths (44 atoms, 6 paths): 69 s on 4 vCPUs (Intel Xeon).", "r²SCAN single point (44 atoms, 96 k-points): 12 s on 16 vCPUs (AMD EPYC).", "r²SCAN single point with band energies, 2 runs (44 atoms, 24 k-points): 9 s (bands at 27 k-points) and 16 s (bands at 67 k-points) on 16 vCPUs (AMD EPYC).", "r²SCAN single point with Berry-phase polarisation, 11 runs (44 atoms, 4×4×4 k-mesh): 13 to 20 s each on 16 vCPUs (AMD EPYC), summing to 3.2 min.", "Together these used 92 vCPU-minutes."]}}